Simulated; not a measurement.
{"series": "The ions of Mo(O)Hₙ, in the gas", "what_changes": "the number of H ligands, n", "about": "These values are gathered from the members' own records, and the series may have further members that aren't given here. A pair of members is compared in the methods that have both. The methods disagree on it if two put it in opposite orders, each by more than any stated margin, and it's otherwise too close to tell if one is within that margin. Signs are counted likewise. A percentage is null where the mean size is within the margin. Agreement between methods doesn't show that they're right.", "quantities": [{"quantity": "the vertical ionisation energy, in eV", "methods_and_checks": ["Single points in PySCF, in a triple-zeta basis with diffuse functions (quadruple zeta for CCSD(T)), on ωB97X-D3(BJ) structures, with a shared spin–orbit shift and, unless the value is vertical, zero-point energy. A member may never have been made. The check that follows covers only the members that are marked as within it. On 24 measured vertical ionisation energies of transition metals' compounds (d⁰ and d¹⁰ halides and oxides, metallocenes and two carbonyls), ωB97M-V is off by a mean of 0.22 eV (2.3%), which passes the limit of 5% that was set beforehand, as do its trends."], "members": [{"member": "MoO", "note": "In the reference determinant of B2GP-PLYP-D3(BJ), MoO⁺ at the neutral's structure is a mixture of spins (⟨S²⟩ is 4.06, against 3.75 for a pure quartet), which makes B2GP-PLYP-D3(BJ) less sure.", "ωB97M-V": 7.65, "PBE0-D3(BJ)": 7.73, "r²SCAN-D4": 7.72, "B2GP-PLYP-D3(BJ)": 7.6, "CCSD(T)": 7.46}, {"member": "Mo(O)H", "ωB97M-V": 8.03, "PBE0-D3(BJ)": 8.14, "r²SCAN-D4": 8.19, "B2GP-PLYP-D3(BJ)": 7.98, "CCSD(T)": 7.98}, {"member": "Mo(O)H2", "ωB97M-V": 9.46, "PBE0-D3(BJ)": 9.49, "r²SCAN-D4": 9.39, "B2GP-PLYP-D3(BJ)": 9.45, "CCSD(T)": 9.46}], "agreement": {"margin": 0.05, "all methods": {"on_each_member's_sign": {"agree": 3, "disagree": 0}, "on_each_pair's_order": {"agree": 3, "disagree": 0}}, "PBE0-D3(BJ) against ωB97M-V": {"on_each_member's_sign": {"agree": 3, "disagree": 0}, "on_each_pair's_order": {"agree": 3, "disagree": 0}, "mean_difference": 0.0733, "mean_absolute_difference_as_percent_of_the_mean_size": 0.9, "mean_absolute_difference_in_changes_between_members_as_percent_of_their_mean_size": 4.4}, "r²SCAN-D4 against ωB97M-V": {"on_each_member's_sign": {"agree": 3, "disagree": 0}, "on_each_pair's_order": {"agree": 3, "disagree": 0}, "mean_difference": 0.0533, "mean_absolute_difference_as_percent_of_the_mean_size": 1.2, "mean_absolute_difference_in_changes_between_members_as_percent_of_their_mean_size": 12.7}, "B2GP-PLYP-D3(BJ) against ωB97M-V": {"on_each_member's_sign": {"agree": 3, "disagree": 0}, "on_each_pair's_order": {"agree": 3, "disagree": 0}, "mean_difference": -0.0367, "mean_absolute_difference_as_percent_of_the_mean_size": 0.4, "mean_absolute_difference_in_changes_between_members_as_percent_of_their_mean_size": 2.2}, "CCSD(T) against ωB97M-V": {"on_each_member's_sign": {"agree": 3, "disagree": 0}, "on_each_pair's_order": {"agree": 3, "disagree": 0}, "mean_difference": -0.08, "mean_absolute_difference_as_percent_of_the_mean_size": 1.0, "mean_absolute_difference_in_changes_between_members_as_percent_of_their_mean_size": 10.5}}}, {"quantity": "the adiabatic ionisation energy, in eV", "methods_and_checks": ["Single points in PySCF, in a triple-zeta basis with diffuse functions (quadruple zeta for CCSD(T)), on ωB97X-D3(BJ) structures, with a shared spin–orbit shift and, unless the value is vertical, zero-point energy. A member may never have been made. Each ion has the lowest form that any start reached. Other isomers weren't searched for, and may lie lower. The check that follows covers only the members that are marked as within it. On 23 measured adiabatic ionisation energies of transition metals' compounds (small oxides, carbonyls, Cp compounds and three monofluorides), ωB97M-V is off by a mean of 0.22 eV (2.9%), which passes the limit of 5% that was set beforehand, as do its trends."], "members": [{"member": "MoO", "note": "It's within the check. The methods disagree on the spin of MoO⁺: the doublet is lower in ωB97M-V, by up to 0.10 eV. The relaxed MoO⁺ is taken as the quartet in every method.", "ωB97M-V": 7.53, "PBE0-D3(BJ)": 7.63, "r²SCAN-D4": 7.67, "B2GP-PLYP-D3(BJ)": 7.39, "CCSD(T)": 7.41}, {"member": "Mo(O)H", "ωB97M-V": 7.86, "PBE0-D3(BJ)": 7.96, "r²SCAN-D4": 8.02, "B2GP-PLYP-D3(BJ)": 7.78, "CCSD(T)": 7.83}, {"member": "Mo(O)H2", "ωB97M-V": 8.33, "PBE0-D3(BJ)": 8.34, "r²SCAN-D4": 8.31, "B2GP-PLYP-D3(BJ)": 8.16, "CCSD(T)": 8.23}], "agreement": {"margin": 0.05, "all methods": {"on_each_member's_sign": {"agree": 3, "disagree": 0}, "on_each_pair's_order": {"agree": 3, "disagree": 0}}, "PBE0-D3(BJ) against ωB97M-V": {"on_each_member's_sign": {"agree": 3, "disagree": 0}, "on_each_pair's_order": {"agree": 3, "disagree": 0}, "mean_difference": 0.07, "mean_absolute_difference_as_percent_of_the_mean_size": 0.9, "mean_absolute_difference_in_changes_between_members_as_percent_of_their_mean_size": 11.2}, "r²SCAN-D4 against ωB97M-V": {"on_each_member's_sign": {"agree": 3, "disagree": 0}, "on_each_pair's_order": {"agree": 3, "disagree": 0}, "mean_difference": 0.0933, "mean_absolute_difference_as_percent_of_the_mean_size": 1.3, "mean_absolute_difference_in_changes_between_members_as_percent_of_their_mean_size": 22.5}, "B2GP-PLYP-D3(BJ) against ωB97M-V": {"on_each_member's_sign": {"agree": 3, "disagree": 0}, "on_each_pair's_order": {"agree": 3, "disagree": 0}, "mean_difference": -0.13, "mean_absolute_difference_as_percent_of_the_mean_size": 1.6, "mean_absolute_difference_in_changes_between_members_as_percent_of_their_mean_size": 11.2}, "CCSD(T) against ωB97M-V": {"on_each_member's_sign": {"agree": 3, "disagree": 0}, "on_each_pair's_order": {"agree": 3, "disagree": 0}, "mean_difference": -0.0833, "mean_absolute_difference_as_percent_of_the_mean_size": 1.1, "mean_absolute_difference_in_changes_between_members_as_percent_of_their_mean_size": 11.2}}}, {"quantity": "the adiabatic electron affinity, in eV", "methods_and_checks": ["Single points in PySCF, in a triple-zeta basis with diffuse functions (quadruple zeta for CCSD(T)), on ωB97X-D3(BJ) structures, with a shared spin–orbit shift and, unless the value is vertical, zero-point energy. A member may never have been made. Each ion has the lowest form that any start reached. Other isomers weren't searched for, and may lie lower. The check that follows covers only the members that are marked as within it. On 36 measured adiabatic electron affinities of transition metals' compounds (mostly oxides and carbonyls, with only two halides), ωB97M-V is off by a mean of 0.20 eV (9.8%), which passes the limit of 12% that was set beforehand, as do its trends."], "members": [{"member": "MoO", "note": "It's within the check. The methods disagree on the spin of MoO⁻: the sextet is lower in PBE0-D3(BJ) and r²SCAN-D4, by up to 0.23 eV. The relaxed MoO⁻ is taken as the quartet in every method.", "ωB97M-V": 1.18, "PBE0-D3(BJ)": 0.92, "r²SCAN-D4": 0.88, "B2GP-PLYP-D3(BJ)": 1.05, "CCSD(T)": 1.24}, {"member": "Mo(O)H", "note": "The triplet of Mo(O)H⁻ lies too close to its quintet to be sure of its spin.", "ωB97M-V": 1.19, "PBE0-D3(BJ)": 1.21, "r²SCAN-D4": 1.28, "B2GP-PLYP-D3(BJ)": 1.08, "CCSD(T)": 1.19}, {"member": "Mo(O)H2", "note": "The methods disagree on the spin of Mo(O)H2⁻: the quartet is lower in PBE0-D3(BJ) and r²SCAN-D4, by up to 0.15 eV. The relaxed Mo(O)H2⁻ is taken as the doublet in every method. In the reference determinant of CCSD(T), Mo(O)H2⁻ is a mixture of spins (⟨S²⟩ is 1.12, against 0.75 for a pure doublet), which makes CCSD(T) less sure.", "ωB97M-V": 1.41, "PBE0-D3(BJ)": 1.26, "r²SCAN-D4": 1.31, "B2GP-PLYP-D3(BJ)": 1.31, "CCSD(T)": 1.37}], "agreement": {"margin": 0.05, "all methods": {"on_each_member's_sign": {"agree": 3, "disagree": 0}, "on_each_pair's_order": {"agree": 1, "disagree": 0, "too_close_to_tell": 2}}, "PBE0-D3(BJ) against ωB97M-V": {"on_each_member's_sign": {"agree": 3, "disagree": 0}, "on_each_pair's_order": {"agree": 1, "disagree": 0, "too_close_to_tell": 2}, "mean_difference": -0.13, "mean_absolute_difference_as_percent_of_the_mean_size": 11.4, "mean_absolute_difference_in_changes_between_members_as_percent_of_their_mean_size": 121.7}, "r²SCAN-D4 against ωB97M-V": {"on_each_member's_sign": {"agree": 3, "disagree": 0}, "on_each_pair's_order": {"agree": 1, "disagree": 0, "too_close_to_tell": 2}, "mean_difference": -0.103, "mean_absolute_difference_as_percent_of_the_mean_size": 13.0, "mean_absolute_difference_in_changes_between_members_as_percent_of_their_mean_size": 169.6}, "B2GP-PLYP-D3(BJ) against ωB97M-V": {"on_each_member's_sign": {"agree": 3, "disagree": 0}, "on_each_pair's_order": {"agree": 2, "disagree": 0, "too_close_to_tell": 1}, "mean_difference": -0.113, "mean_absolute_difference_as_percent_of_the_mean_size": 9.0, "mean_absolute_difference_in_changes_between_members_as_percent_of_their_mean_size": 13.0}, "CCSD(T) against ωB97M-V": {"on_each_member's_sign": {"agree": 3, "disagree": 0}, "on_each_pair's_order": {"agree": 2, "disagree": 0, "too_close_to_tell": 1}, "mean_difference": 0.00667, "mean_absolute_difference_as_percent_of_the_mean_size": 2.6, "mean_absolute_difference_in_changes_between_members_as_percent_of_their_mean_size": 43.5}}}, {"quantity": "the peak of the total cross section for ionisation by electrons, in Å²", "methods_and_checks": ["The binary-encounter-Bethe (BEB) model, on PySCF's Hartree–Fock orbitals with its threshold moved to DFT's ionisation energy, or on G₀W₀'s levels from ωB97X-D3(BJ). Both have core potentials beyond Ne. On 1 measured peak cross section of a transition metal's compound, BEB on Hartree–Fock's levels is off by 0.30 Å² (2.0%), but that is too few to judge."], "members": [{"member": "MoO", "BEB on Hartree–Fock's levels": 6.78, "BEB on G₀W₀'s levels": 7.77}, {"member": "Mo(O)H", "BEB on Hartree–Fock's levels": 6.56, "BEB on G₀W₀'s levels": 7.6}, {"member": "Mo(O)H2", "BEB on Hartree–Fock's levels": 6.59, "BEB on G₀W₀'s levels": 7.57}], "agreement": {"BEB on G₀W₀'s levels against BEB on Hartree–Fock's levels": {"on_each_member's_sign": {"agree": 3, "disagree": 0}, "on_each_pair's_order": {"agree": 2, "disagree": 1}, "mean_difference": 1.0, "mean_absolute_difference_as_percent_of_the_mean_size": 15.1, "mean_absolute_difference_in_changes_between_members_as_percent_of_their_mean_size": 27.3}}}, {"quantity": "the mean static electronic polarisability, in Å³", "methods_and_checks": ["ωB97M-V without its VV10 term, in PySCF, with all electrons in x2c-TZVPPall and diffuse functions. The polarisability is the electronic part alone, from the dipole in small static fields. The check that follows covers only the members that are marked as within it. On 16 measured polarisabilities (of hydrides, halides, three metallocenes and OsO4), ωB97M-V is off by a mean of 0.31 Å³ (3.6%), which passes the limit of 6% that was set beforehand, as do its trends."], "members": [{"member": "MoO", "ωB97M-V": 10.3}, {"member": "Mo(O)H", "ωB97M-V": 8.62}, {"member": "Mo(O)H2", "ωB97M-V": 7.28}]}]}